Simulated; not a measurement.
{"formula": "Fe3B7O13I", "space_group": "F-43c", "property": "band gap and magnetic moments under pressure", "method": {"name": "r²SCAN+U (U = 2.5 eV on Fe), from cells of slightly less and more volume with the shape and atoms relaxed, at 0 K", "program": "dft", "known_error": "In our tests of r²SCAN on nine mostly stiff crystals without moments, the gap's dE/d ln V was on average 1.0 eV from the measured one and its dE/dP 7 meV per GPa, though a soft crystal's error per GPa can be many times that, and those tests say nothing of a magnet's slopes."}, "notes": ["The slopes leave out spin–orbit coupling, which can change them.", "The remaining notes are on the crystal's structure and ground state.", "A real form can lie above another if it is made at high pressure or temperature. DFT can also misrank two forms, as r²SCAN puts rutile above anatase, and hcp Co above bcc.", "In our tests on oxides, the gap in r²SCAN with a U missed measured ones by 0.5 eV on average, and was about as often too wide as too narrow.", "r²SCAN+U can choose the wrong magnetic order, or give one to a crystal that really has none."], "caution": "Some of these results are doubtful; see the notes after them.", "values": {"gap_slope_with_pressure_meV_per_GPa": null, "gap_slope_with_log_volume_eV": null, "least_direct_gap_slope_with_log_volume_eV": null, "log_moment_slope_with_log_volume": null, "hydrostatic_bulk_modulus_GPa": null}, "structure": {"cell": {"a": 12.215}, "sites": [["Fe", "24c", 0, 0.25, 0.25], ["B", "24d", 0.25, 0, 0], ["B", "32e", 0.0797, 0.0797, 0.0797], ["O", "8a", 0, 0, 0], ["O", "96h", 0.0202, 0.0953, 0.1796], ["I", "8b", 0.25, 0.25, 0.25]], "relaxed_in": "r²SCAN+U (U = 2.5 eV on Fe)", "starting_structure": "a calculated one from the Materials Project"}, "ground_state": {"method": "r²SCAN+U", "program": "dft", "energy_above_hull_meV_per_atom": 6, "band_gap_eV": 3.22, "band_gap_with_spin_orbit_eV": 3.2, "magnetic_order": "antiferromagnetic"}, "notes_on_the_results": {"notes": ["Under pressure the cell has a strain that costs next to nothing, so no slope is given.", "A small strain leads to a lower energy, so the structure may be unstable, and these results are for it with its symmetry kept.", "The remaining notes are on the crystal's structure and ground state.", "The crystal lies 6 meV per atom above another structure of this formula, one from the Materials Project in space group R3c."]}, "run_times": {"this_property": ["r²SCAN+U relaxation in a fixed cell, 3 runs (48 atoms, 5×5×5 k-mesh, spin-polarised): from 15 min (8 steps) to 23 min (15 steps) on 16 vCPUs (Intel Xeon), summing to 60 min."]}}